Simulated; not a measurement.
{"formula": "ScRu3C", "space_group": "Pm-3m", "property": "surface energy and work function", "of": {"face": "(1 1 1)", "termination": "half a plane of C, with ScRu3 at 1.17 Å beneath it as cut"}, "method": {"name": "r²SCAN on a slab", "program": "dft", "known_error": "In our r²SCAN tests, work functions were 0.2 eV too low on average and up to 0.7 (37 faces of 16 crystals), and five elements' mean surface energies within 21% of measurement; compounds' are untested."}, "notes": ["The surface stress is rough: in our test on one face of a metal, it went from 0.8 to 1.9 N/m with the mesh and the thickness.", "The cut leaves half of one plane on each side, and a face that ends in a whole plane can have very different values.", "The cut breaks 21.1 Ru–Ru (2.87 Å), 21.1 Sc–Ru (2.87 Å) and 10.5 Ru–C (2.03 Å) bonds per nm², for the two new faces together.", "The slab is bare and stoichiometric. A learned potential (PET-OMat) chose its cut and starting positions, from which r²SCAN relaxed it. A reconstruction may have been missed, and no other thickness was tried."], "values": {"surface_energy_J_per_m2": 2.58, "work_function_eV": 4.84, "tensile_surface_stress_averaged_over_directions_N_per_m": 2.0, "outer_atoms_move_out_from_slab_middle_A": {"C": -0.18}}, "structure": {"cell": {"a": 4.056}, "sites": [["Sc", "1a", 0, 0, 0], ["Ru", "3c", 0, 0.5, 0.5], ["C", "1b", 0.5, 0.5, 0.5]], "relaxed_in": "r²SCAN", "starting_structure": "a calculated one from the Materials Project", "slab": {"atoms": 60, "thickness_A": 14.1, "surface_cell": {"a": 5.74, "b": 9.94, "gamma": 90.0}}}, "ground_state": {"method": "r²SCAN", "program": "dft", "energy_above_hull_meV_per_atom": 0, "magnetic_order": "none"}, "notes_on_the_results": {"notes": ["Another cut of this face gives 2.58 J/m², as the mean of its two sides."]}, "run_times": {"this_property": ["The learned potential PET-OMat, first guess at the structure, which DFT may not use (5 atoms): 8 s on 4 vCPUs (Intel Xeon).", "The learned potential PET-OMat, screening and relaxations of candidate slabs, 3 runs (at most 112 atoms): from 34 s (1 face) to 97 s (7 faces) on 16 vCPUs (AMD EPYC), summing to 2.8 min.", "r²SCAN relaxation in a fixed cell, 5 runs (cell with vacuum): from 19 s (20 atoms, 81 k-points, 5 steps) to 94 s (60 atoms, 28 k-points, 7 steps) on 16 vCPUs (AMD EPYC), summing to 4.3 min.", "r²SCAN single point, 7 runs: from 30 s (20 atoms, 196 k-points, cell with vacuum) to 95 s (60 atoms, 60 k-points, cell with vacuum) on 16 vCPUs (AMD EPYC), summing to 5.4 min.", "r²SCAN single point, 3 runs (5 atoms): from 15 s (3,136 k-points) to 54 s (3,220 k-points) on 4 vCPUs (AMD EPYC), summing to 98 s.", "Together these used 3.4 vCPU-hours.", "These runs were for 5 cuts of its faces together."]}}